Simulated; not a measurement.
{"formula": "BaMoO4", "space_group": "I4_1/a", "property": "the electronic and static permittivities, Born charges and optical vibrations at Γ", "method": {"name": "the dielectric response, starting from the crystal as relaxed in r²SCAN0", "program": "our DFT code", "run_in": "r²SCAN0", "as_run": ["Our DFT code calculated the response to a field and the vibrations at Γ by perturbation theory in r²SCAN0, for the relaxed crystal. The force constants come from a coarser k-mesh than usual, and are corrected by the change that r²SCAN shows between the two."], "by_quantity": ["birefringence: r²SCAN0, of the electrons alone, at long wavelengths; in size", "refractive index: r²SCAN0, of the electrons alone, at long wavelengths"], "in_general": "Perturbation theory gives the electronic permittivity and, except in most magnets, the Born charges. Where it can't take the ground state's functional, another stands in. Harmonic vibrations give the ions' part. Against measurements, r²SCAN's electronic permittivity was typically 5% off (HSE06's 2%), at worst 31% high or 66% low, and the top frequency 3%. Across 120 crystals, r²SCAN's static permittivity was typically 4% off below 20, and 21% above. Our DFT code gives the electrons' response and force constants. A repeat uses VASP. Our own scripts take slopes where runs give only forces or Berry phases, impose symmetry and sum rules, find the modes, and apply Gonze and Lee's formulas."}, "notes": ["Our DFT code calculated the response to a field and the vibrations at Γ by perturbation theory in r²SCAN0, for the relaxed crystal. The force constants come from a coarser k-mesh than usual, and are corrected by the change that r²SCAN shows between the two."], "structure": {"origin_choice": 2, "cell": {"a": 5.595, "c": 12.685}, "sites": [["Ba", "4a", 0, 0.25, 0.125], ["Mo", "4b", 0, 0.25, 0.625], ["O", "16f", 0.1195, 0.019, 0.7021]], "relaxed_in": "r²SCAN0", "starting_structure": "a measured one from the Crystallography Open Database"}, "values": {"electronic_permittivity": 3.16, "static_permittivity": 9.0, "refractive_index": 1.776, "birefringence": 0.007, "lowest_optical_vibration_at_Γ_in_cm⁻¹": 79, "highest_vibration_at_Γ_without_the_longitudinal_shift_in_cm⁻¹": 956, "highest_vibration_at_Γ_with_the_longitudinal_shift_in_cm⁻¹": 956}, "notes_on_the_results": {"notes": ["Electronic permittivity ε∞, with the ions held: 3.16 in the plane of a and b and 3.14 along c, with a mean of 3.16. Well below the gap and above the vibrations, the mean gives a refractive index of 1.776, and the birefringence is 0.007, with the lower index for a field along c.", "Born charges in e, as means over directions: Ba +2.99, Mo +4.33, O −1.83 (principal values −3.45, −1.15 and −0.89).", "Static permittivity, with the ions free and the cell held: 9.67 in the plane of a and b and 7.61 along c, with a mean of 8.98. Of the 5.83 that the ions add to the mean, 2.54 comes from the vibration at 104 cm⁻¹ (kinetic energy 63% O and 28% Ba), 1.02 from that at 146 cm⁻¹ (55% O, 26% Ba and 19% Mo) and 0.99 from that at 129 cm⁻¹ (53% Ba, 31% Mo and 15% O). The polar vibrations' mean frequency, weighted by what each adds and taken over inverse squares, is 129 cm⁻¹.", "Optical vibrations at Γ, without the longitudinal shift, run from 79 to 956 cm⁻¹, and number 33. The lowest one's kinetic energy is 53% Mo, 26% Ba and 22% O, and the highest one's 100% O. With the field that a long polar wave brings, the polar vibrations reach 954 cm⁻¹ at most, so the highest frequency is still the 956 of one that isn't polar."]}, "run_times": {"this_calculation": ["Our DFT code, r²SCAN0 DFPT Γ-point phonons with their ground state (12 atoms, 3×3×3 k-mesh): 6.0 min on 16 vCPUs (Intel Xeon).", "Our DFT code, r²SCAN DFPT Γ-point phonons with their ground state, 2 runs (12 atoms): 75 s (3×3×3 k-mesh) and 3.4 min (4×4×4 k-mesh) on 16 vCPUs (Intel Xeon).", "Our DFT code, r²SCAN0 single point (12 atoms, 16 k-points): 31 s on 16 vCPUs (Intel Xeon).", "Our DFT code, r²SCAN0 DFPT permittivity and Born charges with their ground state (12 atoms, 16 k-points): 6.0 min on 16 vCPUs (Intel Xeon).", "Together these used 4.6 vCPU-hours."]}}